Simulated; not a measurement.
{"formula": "Sc3Mg3Rh2", "space_group": "P-62m", "property": "surface energy and work function", "of": {"face": "(0 0 0 1)", "termination": "half a plane of Sc, with Mg3Rh2 at 1.61 Å beneath it as cut"}, "method": {"name": "r²SCAN on a slab", "program": "dft"}, "notes": ["The cut leaves half of one plane on each side, and a face that ends in a whole plane can have very different values.", "The slab is bare and stoichiometric. A learned potential (PET-OMat) chose its cut and starting positions, from which r²SCAN relaxed it."], "caution": "Some of these results are doubtful; see the notes after them.", "values": {"surface_energy_J_per_m2": null, "work_function_eV": null}, "structure": {"cell": {"a": 7.532, "c": 3.219}, "sites": [["Sc", "3f", 0.4271, 0, 0], ["Mg", "3g", 0.7687, 0, 0.5], ["Rh", "2d", "1/3", "2/3", 0.5]], "relaxed_in": "r²SCAN", "starting_structure": "a calculated one from the Alexandria database", "slab": {"atoms": 64, "thickness_A": 12.9, "surface_cell": {"a": 7.53, "b": 13.04, "gamma": 90.0}}}, "ground_state": {"method": "r²SCAN", "program": "dft", "energy_above_hull_meV_per_atom": 61, "magnetic_order": "none"}, "notes_on_the_results": {"notes": ["More than 3.5 Å below the face, neighbouring atoms move 1.0 Å against each other as the slab relaxes, so it may no longer be a piece of this crystal. So its figures are unreliable, and none is given as a value.", "The cut breaks 18.3 Sc–Mg (3.03 to 3.22 Å), 12.2 Sc–Rh (2.76 Å), 6.1 Mg–Mg (3.22 Å), 6.1 Sc–Sc (3.22 Å) and 4.1 Rh–Rh (3.22 Å) bonds per nm², for the two new faces together."], "on_the_method": {"known_error": "None applies, since it gives no value."}}, "run_times": {"this_property": ["The learned potential PET-OMat, first guess at the structure, which DFT may not use (8 atoms): 6 s on 4 vCPUs (AMD EPYC).", "The learned potential PET-OMat, screening and relaxations of candidate slabs, 3 runs (at most 112 atoms): from 48 s (1 face) to 2.7 min (8 faces) on 16 vCPUs (AMD EPYC), summing to 4.5 min.", "r²SCAN relaxation in a fixed cell, 5 runs (cell with vacuum): from 47 s (24 atoms, 36 k-points, 5 steps) to 7.8 min (64 atoms, 15 k-points, 13 steps) on 16 vCPUs (Intel Xeon), summing to 13 min.", "r²SCAN single point, 8 runs: from 31 s (16 atoms, 720 k-points) to 3.4 min (64 atoms, 40 k-points, cell with vacuum) on 16 vCPUs, summing to 11 min.", "r²SCAN single point, 2 runs (8 atoms): 61 s (1,344 k-points) and 3.5 min (1,530 k-points) on 4 vCPUs (Intel Xeon).", "Together these used 8.0 vCPU-hours.", "These runs were for 5 cuts of its faces together."]}}